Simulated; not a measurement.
{"formula": "NiPdSb6", "space_group": "C2/m", "property": "Mössbauer parameters", "of": {"nucleus": "121Sb"}, "method": {"name": "r²SCAN+rVV10", "program": "dft", "known_error": "In our tests its isomer shifts missed 16 measured ones by 0.5 mm/s on average, and its quadrupole couplings missed 83 measured ones of various elements, three of them Sb's, by 10% in the median."}, "notes": ["The parameters are for atoms at rest. Velocities are for the γ ray of 37.13 keV. The coupling is eQVzz, for the ground level's tabulated quadrupole moment Q of −543 mb (Stone, IAEA, INDC(NDS)-0833, 2021). A site's number counts its element's sites in the structure's order.", "The isomer shift is against InSb, from the density at the nucleus by a straight line that is fitted to the measured shifts of 16 sites. In our tests that line put InSb itself at +0.47 mm/s, and not at zero. How well it ranks similar crystals hasn't been tested.", "Spin–orbit coupling is left out, which can move the gradients at and beside Sb. In our tests it moved some heavy elements' by next to nothing, and Bi's in Bi₂Se₃ by over half.", "Where the asymmetry is near 1, the signs and Vzz's axis say little."], "values": {"sites": {"Sb1": {"isomer_shift_mm_per_s": -1.5, "quadrupole_coupling_mm_per_s": -4.07, "Vzz_1e21_V_per_m2": 9.29, "asymmetry": 0.64, "Vzz_axis": "along a"}, "Sb2": {"isomer_shift_mm_per_s": -1.58, "quadrupole_coupling_mm_per_s": 4.43, "Vzz_1e21_V_per_m2": -10.1, "asymmetry": 0.56, "Vzz_axis": "along b"}, "Sb3": {"isomer_shift_mm_per_s": -1.57, "quadrupole_coupling_mm_per_s": 3.87, "Vzz_1e21_V_per_m2": -8.83, "asymmetry": 0.94, "Vzz_axis": "at 23° to its shortest bond (to Ni)"}, "Sb4": {"isomer_shift_mm_per_s": -1.56, "quadrupole_coupling_mm_per_s": 3.94, "Vzz_1e21_V_per_m2": -8.99, "asymmetry": 0.94, "Vzz_axis": "at 21° to its shortest bond (to Ni)"}}, "mean_isomer_shift_mm_per_s": -1.56}, "structure": {"cell": {"a": 13.135, "b": 9.296, "c": 9.305, "beta": 134.85}, "sites": [["Ni", "4e", 0.25, 0.25, 0], ["Pd", "4f", 0.25, 0.25, 0.5], ["Sb", "4i", 0.1518, 0, 0.3044], ["Sb", "4i", 0.1601, 0, 0.9954], ["Sb", "8j", 0.0079, 0.3411, 0.6643], ["Sb", "8j", 0.1586, 0.3437, 0.1513]], "relaxed_in": "r²SCAN+rVV10", "starting_structure": "a calculated one from the Alexandria database"}, "ground_state": {"method": "r²SCAN+rVV10", "program": "dft", "energy_above_hull_meV_per_atom": 30, "magnetic_order": "none"}, "notes_on_the_results": {"notes": ["By Löwdin's projections, Sb1's valence shell holds 1.73 s and 3.25 p electrons, of which the p orbital along the axis of Vzz holds 1.01 electrons, and the two across it 1.12 each on average; Sb2's valence shell holds 1.77 s and 3.28 p electrons, of which the p orbital along the axis of Vzz holds 1.19 electrons, and the two across it 1.05 each on average; Sb4's valence shell holds 1.75 s and 3.27 p electrons, of which the p orbital along the axis of Vzz holds 1.17 electrons, and the two across it 1.05 each on average. These counts move charge from anions to cations, so they compare only between sites with like neighbours, and to about 0.03 electron. In our tests an imbalance of under 0.2 electron followed the gradient poorly. In a few test crystals an s electron was worth about −19 mm/s of shift, and a p electron +1."]}, "run_times": {"this_property": ["r²SCAN+rVV10 single point with electric field gradients, 2 runs (16 atoms): 13 s (6×6×6 k-mesh) and 77 s (500 k-points) on 16 vCPUs.", "r²SCAN+rVV10 single point (16 atoms, 6×6×6 k-mesh): 43 s on 16 vCPUs (Intel Xeon).", "Together these used 35 vCPU-minutes."]}}